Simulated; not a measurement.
{"material": "amorphous Hf₅₈Si₄₂ oxide", "nominal_atomic_percent": {"Hf": 19.33, "O": 66.67, "Si": 14.0}, "how_its_cells_were_made": "The learned potential PET-MAD-S 1.6 cooled 6 melts of about 100 atoms (starting temperature 4100 to 4500 K) at 90 to 99 K/ps, with its pressure corrected to DFT's, to 45% of their starting temperature, and then to 300 K in a few ps. VASP, in r²SCAN+rVV10 without spin, then relaxed each glass's atoms and volume at 0 K. Springs kept the hot anions from pairing. So fast a quench leaves more disorder than a real glass has, and the composition may really crystallise or unmix.", "cell": "Number 3 of 6. One cell's values scatter about the glass's.", "atoms_in_the_cell": {"Hf": 20, "O": 68, "Si": 14}, "structure": {"method": "A learned potential's quench, last relaxed in r²SCAN+rVV10 by our DFT code.", "cubic_cell_side_angstrom": 11.128, "positions_angstrom": {"Hf": [[1.41, 5.59, 10.65], [10.12, 3.02, 10.62], [3.23, 5.49, 7.76], [2.0, 2.3, 5.71], [4.29, 5.08, 0.71], [8.16, 3.98, 8.4], [10.79, 8.14, 10.72], [8.84, 7.89, 2.18], [0.13, 10.89, 9.13], [1.66, 3.74, 2.19], [3.93, 1.51, 2.52], [5.91, 7.02, 3.15], [5.86, 9.92, 6.73], [7.65, 5.93, 11.02], [9.92, 11.11, 0.81], [2.63, 8.82, 9.17], [6.08, 6.83, 8.29], [7.2, 1.64, 5.44], [8.22, 10.25, 3.91], [0.46, 8.58, 3.51]], "O": [[3.59, 3.3, 1.45], [9.68, 10.03, 10.32], [1.01, 2.92, 7.34], [4.12, 1.94, 8.44], [6.35, 0.34, 9.86], [6.27, 7.55, 10.15], [9.73, 8.83, 4.04], [8.75, 9.93, 1.93], [3.81, 10.97, 3.68], [7.72, 5.86, 8.96], [5.21, 4.84, 7.86], [4.07, 7.24, 8.48], [6.25, 9.56, 0.67], [7.17, 3.26, 1.86], [10.91, 1.22, 10.49], [3.42, 3.67, 6.76], [2.17, 0.97, 1.55], [7.54, 6.34, 1.97], [4.52, 8.76, 5.86], [8.54, 1.94, 9.29], [1.78, 7.54, 10.57], [6.54, 10.81, 5.01], [2.3, 8.86, 4.65], [4.44, 8.31, 3.3], [9.24, 5.66, 4.39], [10.67, 6.19, 10.4], [10.54, 0.49, 7.51], [5.07, 0.76, 1.09], [7.66, 0.75, 0.82], [3.02, 6.52, 6.05], [5.98, 4.9, 10.97], [3.31, 5.11, 10.04], [9.56, 2.11, 1.36], [6.41, 2.82, 8.55], [7.03, 0.54, 7.39], [2.25, 9.42, 2.29], [10.2, 3.95, 8.64], [4.04, 9.1, 10.57], [0.47, 8.94, 9.01], [0.62, 3.76, 0.39], [8.0, 4.89, 6.65], [0.46, 6.84, 4.37], [1.29, 5.29, 8.43], [4.96, 7.13, 1.12], [2.22, 8.73, 7.23], [4.44, 10.43, 8.03], [0.08, 10.73, 2.5], [0.18, 1.6, 5.23], [5.67, 2.55, 6.21], [0.36, 4.38, 3.59], [10.9, 7.91, 1.76], [0.81, 10.14, 0.21], [8.0, 1.21, 3.37], [2.53, 2.64, 3.76], [7.32, 3.82, 4.37], [2.84, 0.75, 6.5], [7.23, 8.52, 3.38], [8.54, 4.19, 10.66], [9.09, 0.1, 5.41], [11.01, 4.99, 6.2], [6.82, 8.37, 7.38], [2.22, 11.05, 8.99], [2.24, 5.5, 1.46], [5.46, 2.33, 3.58], [8.89, 2.37, 6.39], [6.64, 6.27, 4.86], [8.81, 7.69, 0.21], [5.32, 4.97, 2.77]], "Si": [[5.3, 8.36, 0.07], [1.46, 10.69, 1.59], [10.85, 5.44, 4.63], [7.11, 1.32, 8.82], [3.39, 9.46, 3.52], [7.83, 5.22, 5.11], [0.28, 4.3, 7.6], [8.04, 1.92, 1.91], [6.22, 3.67, 3.14], [3.04, 8.14, 6.01], [10.05, 1.19, 6.15], [3.4, 0.55, 8.01], [6.24, 0.02, 0.32], [4.91, 3.14, 7.52]]}}, "density": {"method": "The volume that VASP's r²SCAN+rVV10 gave after the learned potential's quench.", "known_error": "It was 4% from the measured density (root mean square) in 45 oxide glasses and dense films.", "g_per_cm3": 6.09}, "thermal_conductivity": {"method": "Calculated by the harmonic theory of Allen and Feldman, in r²SCAN+rVV10 without spin, by our plane-wave PAW DFT code. That relaxed the cell's atoms again at its volume, to 0.003 eV/Å, and found its force constants by perturbation theory, at 500 eV and Γ. They were interpolated to 4×4×4 wavevectors, with the long-ranged forces of the Born charges. A mode's diffusivity sums its couplings to the others by the heat flux, and we gave that sum's delta function a Gaussian's standard deviation of 1.3 meV, which is four spacings of the lower half of the modes. The modes have Bose–Einstein statistics, and the structure is frozen at every temperature. Anharmonicity, the long free paths of sound waves, any electrons' heat and a film's interfaces are left out.", "known_error": "It usually reads low, and it failed its check on films. For about 55 bulk oxide glasses at room temperature, it gave a median 0.8 of the measured value, and 0.65 to 1.1 for eight in ten. About a quarter of those were measured as diffusivities, which we multiplied by our own heat capacities. For 19 oxide and nitride films the median was 0.8 too, but that range was 0.5 to 1.6, and it predicted the changes between one laboratory's films no better than assuming none. In–Zn and In–Ga–Zn oxides read 0.45 to 0.75, and no oxide of Hf or Zr could be checked. Other temperatures are nearly unchecked, and the cold values can be much lower still, as Si₃N₄'s was at 100 K.", "at_300_k_w_per_m_k": 0.601, "along_x_y_and_z_at_300_k_w_per_m_k": [0.624, 0.586, 0.592], "by_temperature_w_per_m_k": {"100 K": 0.31, "150 K": 0.417, "200 K": 0.497, "250 K": 0.556, "300 K": 0.601, "400 K": 0.661, "500 K": 0.697, "600 K": 0.72}}, "dielectric_response": {"method": "Perturbation theory in r²SCAN+rVV10 by our DFT code, on a shifted 2×2×2 mesh, with the ions' part from the harmonic modes at Γ. One soft mode can dominate that part in a cell.", "known_error": "These weren't themselves checked against measurements. In 356 oxide cells both constants were a median 2% above those of a method in VASP, whose static constant erred by about 25% against measured oxides. That one was 1.6 to 1.8 times too high for five of nine films with much La or Zr, and only 0.4 to 0.6 of the four highest measured constants, those of Nb₂O₅, SrTa₂O₆, LaLuO₃ and a bismuth borate.", "electronic_dielectric_constant": 3.26, "static_dielectric_constant": 10.9, "mean_born_charges_e": {"Hf": 4.66, "O": -2.1, "Si": 3.53}}, "run_times": ["r²SCAN+rVV10 relaxation, perturbation theory with a field and Allen–Feldman sums in our DFT code (102 atoms): 710 s on 16 vCPUs (AMD EPYC)."]}